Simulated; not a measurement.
{"series": "added HX (4.9 per nm², or 6/5 for each (1×1) cell of the unreconstructed face), on a rearranged form of hydroxylated α-Al₂O₃(1-102), with terminal OH and bridging OH", "what_changes": "the halogen X", "about": "These values are gathered from the members' own records, and the series may have further members that aren't given here. A pair of members is compared in the methods that have both. The methods disagree on it if two put it in opposite orders, each by more than any stated margin, and it's otherwise too close to tell if one is within that margin. Signs are counted likewise. A percentage is null where the mean size is within the margin. Agreement between methods doesn't show that they're right.", "quantities": [{"quantity": "the mean energy of HX(g) → HX(surface, split or whole), in eV", "methods_and_checks": ["r²SCAN+rVV10, on the lowest structures that a search on learned potentials and DFT's relaxations found. A mean or a change counts from the starting surface. RPBE, rev-vdW-DF2 and HSE06 are single points on the r²SCAN+rVV10 structures and lattice, and of those only rev-vdW-DF2 has dispersion. The cell keeps the untreated lattice, so a modified layer can be strained. Energies have no zero-point, thermal or spin–orbit terms, and none is a barrier. These values haven't been checked against measurements. The starting surface is a rearranged form, which a search with nothing added found below the surface as it was first made."], "members": [{"member": "F", "note": "The added atoms lie on the surface, and break none of its back bonds. Still whole: 0 of the 6 HF. Formed, and still on the surface: 1 H₂O.", "r²SCAN+rVV10": -2.2, "RPBE": -1.52, "rev-vdW-DF2": -1.97, "HSE06": -1.9}, {"member": "Cl", "note": "Back bonds broken in the cell: 5. Added atoms that lie beneath a neighbour, other than H on N, O or a halogen: 0. Atoms other than H, N, O, S and halogens that lie over 1.2 Å from the starting places that they best match: 1 Al (up to 4.6 Å; 1 lifted by over 1.5 Å, and at most 3.0). Still whole: 0 of the 6 HCl. New bonds to the starting surface's terminal groups aren't counted, though those can take part. The starting surface had 1 H₂O more.", "r²SCAN+rVV10": -1.81, "RPBE": -1.08, "rev-vdW-DF2": -1.6, "HSE06": -1.51}], "agreement": {"margin": 0.03, "all methods": {"on_each_member's_sign": {"agree": 2, "disagree": 0}, "on_each_pair's_order": {"agree": 1, "disagree": 0}}, "RPBE against r²SCAN+rVV10": {"on_each_member's_sign": {"agree": 2, "disagree": 0}, "on_each_pair's_order": {"agree": 1, "disagree": 0}, "mean_difference": 0.705, "mean_absolute_difference_as_percent_of_the_mean_size": 35.2, "mean_absolute_difference_in_changes_between_members_as_percent_of_their_mean_size": 12.8}, "rev-vdW-DF2 against r²SCAN+rVV10": {"on_each_member's_sign": {"agree": 2, "disagree": 0}, "on_each_pair's_order": {"agree": 1, "disagree": 0}, "mean_difference": 0.22, "mean_absolute_difference_as_percent_of_the_mean_size": 11.0, "mean_absolute_difference_in_changes_between_members_as_percent_of_their_mean_size": 5.1}, "HSE06 against r²SCAN+rVV10": {"on_each_member's_sign": {"agree": 2, "disagree": 0}, "on_each_pair's_order": {"agree": 1, "disagree": 0}, "mean_difference": 0.3, "mean_absolute_difference_as_percent_of_the_mean_size": 15.0, "mean_absolute_difference_in_changes_between_members_as_percent_of_their_mean_size": 0.0}}}, {"quantity": "the rise of the vacuum level over the slab's inside, in eV", "methods_and_checks": [{"for": ["F"], "about": "r²SCAN+rVV10, on the lowest structures that a search on learned potentials and DFT's relaxations found. A mean or a change counts from the starting surface. RPBE, rev-vdW-DF2 and HSE06 are single points on the r²SCAN+rVV10 structures and lattice, and of those only rev-vdW-DF2 has dispersion. The cell keeps the untreated lattice, so a modified layer can be strained. Energies have no zero-point, thermal or spin–orbit terms, and none is a barrier. These values haven't been checked against measurements. The starting surface is a rearranged form, which a search with nothing added found below the surface as it was first made."}, {"for": ["Cl"], "about": "r²SCAN+rVV10, on the lowest structures that a search on learned potentials and DFT's relaxations found. A mean or a change counts from the starting surface. RPBE, rev-vdW-DF2 and HSE06 are single points on the r²SCAN+rVV10 structures and lattice, and of those only rev-vdW-DF2 has dispersion. The cell keeps the untreated lattice, so a modified layer can be strained. Energies have no zero-point, thermal or spin–orbit terms, and none is a barrier. These values haven't been checked against measurements. The starting surface is a rearranged form, which a search with nothing added found below the surface as it was first made. A rebuilt layer's shift of levels depends on the structure that its search ended in, which all the methods share. In 76 such layers a second search moved it by a mean 22% (0.24 eV) in r²SCAN+rVV10, and by up to 2 eV, with a change of sign. It moved 78 plain overlayers' shifts by a mean 4%, and seven of those by 0.05 to 0.5 eV."}], "members": [{"member": "F", "r²SCAN+rVV10": 0.89, "RPBE": 0.89, "rev-vdW-DF2": 0.83, "HSE06": 0.96}, {"member": "Cl", "r²SCAN+rVV10": 1.55, "RPBE": 1.55, "rev-vdW-DF2": 1.45, "HSE06": 1.6}], "agreement": {"margin": 0.03, "all methods": {"on_each_member's_sign": {"agree": 2, "disagree": 0}, "on_each_pair's_order": {"agree": 1, "disagree": 0}}, "RPBE against r²SCAN+rVV10": {"on_each_member's_sign": {"agree": 2, "disagree": 0}, "on_each_pair's_order": {"agree": 1, "disagree": 0}, "mean_difference": 0.0, "mean_absolute_difference_as_percent_of_the_mean_size": 0.0, "mean_absolute_difference_in_changes_between_members_as_percent_of_their_mean_size": 0.0}, "rev-vdW-DF2 against r²SCAN+rVV10": {"on_each_member's_sign": {"agree": 2, "disagree": 0}, "on_each_pair's_order": {"agree": 1, "disagree": 0}, "mean_difference": -0.08, "mean_absolute_difference_as_percent_of_the_mean_size": 6.6, "mean_absolute_difference_in_changes_between_members_as_percent_of_their_mean_size": 6.1}, "HSE06 against r²SCAN+rVV10": {"on_each_member's_sign": {"agree": 2, "disagree": 0}, "on_each_pair's_order": {"agree": 1, "disagree": 0}, "mean_difference": 0.06, "mean_absolute_difference_as_percent_of_the_mean_size": 4.9, "mean_absolute_difference_in_changes_between_members_as_percent_of_their_mean_size": 3.0}}}, {"quantity": "the energy to take off AlX₃(g), in eV", "methods_and_checks": ["r²SCAN+rVV10. Each value is one local removal from the lowest structure that a search found, with ligands from within 5 Å. What stays behind was only relaxed, so a value is an upper bound, and can jump by several eV between members with the atom that was within reach and how well its hole heals. All the methods share those structures, so their agreement doesn't make such a jump a trend in etching. None has been checked against a measurement. RPBE, rev-vdW-DF2 and HSE06 are single points on the r²SCAN+rVV10 structures and lattice, and of those only rev-vdW-DF2 has dispersion. The cell keeps the untreated lattice, so a modified layer can be strained. Energies have no zero-point, thermal or spin–orbit terms, and none is a barrier."], "members": [{"member": "F", "note": "Bonds cut: 5 Al–O and 2 Al–F. It had 1 of its 3 ligands, and took 2 from other atoms.", "r²SCAN+rVV10": 5.27, "RPBE": 3.4, "rev-vdW-DF2": 4.71, "HSE06": 4.44}, {"member": "Cl", "note": "Bonds cut: 2 Al–O and 1 Al–Cl. It had 2 of its 3 ligands, and took 1 from other atoms.", "r²SCAN+rVV10": 4.09, "RPBE": 2.26, "rev-vdW-DF2": 3.67, "HSE06": 3.24}], "agreement": {"margin": 0.03, "all methods": {"on_each_member's_sign": {"agree": 2, "disagree": 0}, "on_each_pair's_order": {"agree": 1, "disagree": 0}}, "RPBE against r²SCAN+rVV10": {"on_each_member's_sign": {"agree": 2, "disagree": 0}, "on_each_pair's_order": {"agree": 1, "disagree": 0}, "mean_difference": -1.85, "mean_absolute_difference_as_percent_of_the_mean_size": 39.5, "mean_absolute_difference_in_changes_between_members_as_percent_of_their_mean_size": 3.4}, "rev-vdW-DF2 against r²SCAN+rVV10": {"on_each_member's_sign": {"agree": 2, "disagree": 0}, "on_each_pair's_order": {"agree": 1, "disagree": 0}, "mean_difference": -0.49, "mean_absolute_difference_as_percent_of_the_mean_size": 10.5, "mean_absolute_difference_in_changes_between_members_as_percent_of_their_mean_size": 11.9}, "HSE06 against r²SCAN+rVV10": {"on_each_member's_sign": {"agree": 2, "disagree": 0}, "on_each_pair's_order": {"agree": 1, "disagree": 0}, "mean_difference": -0.84, "mean_absolute_difference_as_percent_of_the_mean_size": 17.9, "mean_absolute_difference_in_changes_between_members_as_percent_of_their_mean_size": 1.7}}}, {"quantity": "the energy to take off H₂O(g), in eV", "methods_and_checks": ["r²SCAN+rVV10. Each value is one local removal from the lowest structure that a search found, with ligands from within 5 Å. What stays behind was only relaxed, so a value is an upper bound, and can jump by several eV between members with the atom that was within reach and how well its hole heals. All the methods share those structures, so their agreement doesn't make such a jump a trend in etching. None has been checked against a measurement. RPBE, rev-vdW-DF2 and HSE06 are single points on the r²SCAN+rVV10 structures and lattice, and of those only rev-vdW-DF2 has dispersion. The cell keeps the untreated lattice, so a modified layer can be strained. Energies have no zero-point, thermal or spin–orbit terms, and none is a barrier."], "members": [{"member": "F", "note": "Bonds cut: none. It had 2 of its 2 ligands already.", "r²SCAN+rVV10": 0.81, "RPBE": 0.27, "rev-vdW-DF2": 0.7, "HSE06": 0.56}, {"member": "Cl", "note": "Bonds cut: 2 Al–O and 1 O–H. It had 1 of its 2 ligands, and took 1 from other atoms. With the rest in its lowest known form it would be 1.70 eV in r²SCAN+rVV10.", "r²SCAN+rVV10": 2.13, "RPBE": 1.61, "rev-vdW-DF2": 1.97, "HSE06": 1.91}], "agreement": {"margin": 0.03, "all methods": {"on_each_member's_sign": {"agree": 2, "disagree": 0}, "on_each_pair's_order": {"agree": 1, "disagree": 0}}, "RPBE against r²SCAN+rVV10": {"on_each_member's_sign": {"agree": 2, "disagree": 0}, "on_each_pair's_order": {"agree": 1, "disagree": 0}, "mean_difference": -0.53, "mean_absolute_difference_as_percent_of_the_mean_size": 36.1, "mean_absolute_difference_in_changes_between_members_as_percent_of_their_mean_size": 1.5}, "rev-vdW-DF2 against r²SCAN+rVV10": {"on_each_member's_sign": {"agree": 2, "disagree": 0}, "on_each_pair's_order": {"agree": 1, "disagree": 0}, "mean_difference": -0.135, "mean_absolute_difference_as_percent_of_the_mean_size": 9.2, "mean_absolute_difference_in_changes_between_members_as_percent_of_their_mean_size": 3.8}, "HSE06 against r²SCAN+rVV10": {"on_each_member's_sign": {"agree": 2, "disagree": 0}, "on_each_pair's_order": {"agree": 1, "disagree": 0}, "mean_difference": -0.235, "mean_absolute_difference_as_percent_of_the_mean_size": 16.0, "mean_absolute_difference_in_changes_between_members_as_percent_of_their_mean_size": 2.3}}}]}